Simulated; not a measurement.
{"formula": "ThAsSe", "space_group": "P4/nmm", "property": "orbital make-up of the electronic states", "method": {"name": "r²SCAN, with Löwdin's projections of the states", "program": "our DFT code", "known_error": "In our tests on 61 crystals, our DFT code and VASP agreed within 0.05 eV on a centre and 1 point on a share nine times in ten, but another choice of orbitals often changes a share by 10 to 60% of itself, and typically moves a centre by 0.1 eV, or by 0.3 for an early metal's d and 0.7 for a metal's p."}, "notes": ["Our DFT code projects the states on free atoms' orbitals, made orthogonal by Löwdin's method, and our own script averages over energy, so counts and shares are approximate.", "A shell's centre is the mean energy of the middle 80% of its filled states, over all its element's atoms, and its marks are the means around their 10% and 90% points. Its count includes its share of the bonds, so a formally empty shell has one too.", "Energies are from the Fermi level, and states are counted down to −12 eV, or −17 for Th 6d, As 4s, As 4p and Se 4p. A shell may have gaps between its marks, so its centre is a mean and needn't be a level. Weight in a distant band can pull a mark far out, and the centre too.", "Densities of states are of both spins, and are converged to about 5%, except beside narrow peaks and in dips. Those at the Fermi level are averaged over about 0.1 eV, so beside a steep edge they take in its tail.", "The rest of the states lies in shells that aren't named, such as most elements' outer s, or in no orbital, as between the atoms. Most metals' empty p shells aren't projected on, so their neighbours' counts and shares take in part of that weight.", "The d shell of Th is wide enough to take in part of the neighbours' states, so its weight in the filled states and at the Fermi level can be too high.", "The f shell of Th is empty in the free atom, so its count is mixed in from other states, and its weight in the filled states and at the Fermi level depends much on the projection.", "These states are calculated without spin–orbit coupling, which would split Se 4p, Th 5f and Th 6d."], "values": {"filled_shells": {"Th 6d": {"electrons_per_atom": 2.5, "centre_eV": null, "lower_mark_eV": null, "upper_mark_eV": -1.7}, "Th 5f": {"electrons_per_atom": 0.6, "centre_eV": -2.66, "lower_mark_eV": -5.1, "upper_mark_eV": -0.4}, "As 4s": {"electrons_per_atom": 1.6, "centre_eV": -11.13, "lower_mark_eV": -12.5, "upper_mark_eV": -7.0}, "As 4p": {"electrons_per_atom": 3.4, "centre_eV": -3.39, "lower_mark_eV": -6.2, "upper_mark_eV": -1.3}, "Se 4p": {"electrons_per_atom": 4.5, "centre_eV": -4.26, "lower_mark_eV": -5.7, "upper_mark_eV": -2.8}}, "states_at_the_fermi_level_per_eV_per_atom": 0.32, "mean_states_per_eV_per_atom_in_ranges_from_the_fermi_level": {"−1.5 to 0 eV": 0.2, "−0.3 to 0 eV": 0.22, "0 to 0.3 eV": 0.37, "0 to 1.5 eV": 1.29}, "shares_at_the_fermi_level_percent": {"Th 5f": 34, "Th 6d": 30, "As 4p": 26, "Se 4p": 3, "As 4s": 2, "the rest": 5}, "states_at_the_fermi_level_per_eV_per_atom_of_its_element": {"Th 6d": 0.29, "Th 5f": 0.32, "As 4s": 0.023, "As 4p": 0.25, "Se 4p": 0.032}}, "structure": {"origin_choice": 2, "cell": {"a": 4.147, "c": 8.523}, "sites": [["Th", "2c", 0.25, 0.25, 0.2623], ["As", "2a", 0.75, 0.25, 0], ["Se", "2c", 0.25, 0.25, 0.6309]], "relaxed_in": "r²SCAN", "starting_structure": "a calculated one from the Materials Project"}, "ground_state": {"method": "r²SCAN", "program": "our DFT code", "energy_above_hull_meV_per_atom": 13, "magnetic_order": "none"}, "notes_on_the_results": {"notes": ["Part of Th 6d lies far down, among the s bands, which pull its lower mark down to −12.0 eV, and can pull its centre too, which comes out at −4.70 eV, so neither is given as a value.", "Within 1.5 eV of the Fermi level the density of states, per eV and atom and averaged over about 0.1 eV, is highest (3.82) at the upper end of that range. Within 1.5 eV of the Fermi level it is lowest (0.16) at −1.10 eV.", "The remaining notes are on the crystal's structure and ground state.", "An estimate puts this formula's other structure higher. It rests on a stored DFT result in our DFT code's r²SCAN+rVV10, shifted by a fit to the scale of our DFT code's r²SCAN. Only the shift depends on a structure that a learned potential relaxed."]}, "run_times": {"this_property": ["Our DFT code, r²SCAN single point with density of states (6 atoms, 324 k-points, 2,048-point k-mesh for the density of states): 35 s on 4 vCPUs (AMD EPYC)."]}}